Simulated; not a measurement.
{"formula": "Y3PtAl3Ge2", "space_group": "P-62m", "property": "plasma frequency and Fermi velocity", "method": {"name": "r²SCAN", "program": "The DFT code and BoltzTraP2 26.3.1", "known_error": "In our tests on 28 metals, its plasma frequencies missed the measured ones by 13% in the median and were mostly too high, most of all in the magnets Fe and FeSn, at 1.7 and 2.6 times the measured."}, "notes": ["BoltzTraP2 interpolated the bands from 126 irreducible k-points. The sums over the Fermi surface are at 300 K, without spin–orbit coupling. The plasma frequency is Drude's, unscreened. All electrons are taken to have one mean free path λ, which isn't calculated. Correlations that make electrons heavier are left out."], "structure": {"cell": {"a": 6.973, "c": 4.227}, "sites": [["Y", "3f", 0.4147, 0, 0], ["Pt", "1a", 0, 0, 0], ["Al", "3g", 0.7693, 0, 0.5], ["Ge", "2d", "1/3", "2/3", 0.5]], "relaxed_in": "r²SCAN", "starting_structure": "a calculated one from the Open Quantum Materials Database"}, "values": {"plasma_frequency_eV": 3.1, "rms_fermi_velocity_1e5_m_per_s": 3.97, "resistivity_times_mean_free_path_1e-16_ohm_m2": 23.0, "lowest_plasma_frequency_eV": 2.77, "highest_plasma_frequency_eV": 3.25, "resistivity_times_mean_free_path_along_best_axis_1e-16_ohm_m2": 21.1, "resistivity_times_mean_free_path_along_worst_axis_1e-16_ohm_m2": 28.2}, "ground_state": {"method": "r²SCAN", "program": "dft", "energy_above_hull_meV_per_atom": 0, "magnetic_order": "none"}, "notes_on_the_results": {"notes": ["The plasma frequency is 3.25 eV in the ab plane and 2.77 along c, with a root mean square of 3.10. On their own k-mesh, these sums have 0.46 states per eV and atom at the Fermi level.", "The resistivity times λ is 21.1 × 10⁻¹⁶ Ω m² in the ab plane and 28.2 along c, with a harmonic mean of 23.0."]}, "run_times": {"this_property": ["r²SCAN single point with band energies (9 atoms, 324 k-points, bands at 48 k-points): 30 s on 4 vCPUs (AMD EPYC).", "r²SCAN single point with band energies, 2 runs (9 atoms, 324 k-points): 13 s (bands at 126 k-points) and 16 s (bands at 320 k-points) on 16 vCPUs (AMD EPYC).", "BoltzTraP2, band interpolation and Boltzmann transport, 2 runs (9 atoms, 3 bands): 4 s (48 irreducible k-points) and 4 s (126 irreducible k-points) on 4 vCPUs (Intel Xeon).", "Together these used 10 vCPU-minutes."]}}